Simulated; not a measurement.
{"material": "amorphous Zn₂₈Ga₂₇In₂₃Sn₂₂ oxide", "family": "amorphous oxide semiconductors", "design": {"base": "Sn", "second": "Zn", "second_percent": 28, "third": "In", "third_percent": 23, "fourth": "Ga", "fourth_percent": 27}, "nominal_atomic_percent": {"Ga": 10.93, "In": 9.31, "O": 59.51, "Sn": 8.91, "Zn": 11.34}, "method": "One cell of this glass, which learned potentials quenched from the melt and DFT then relaxed. One cell's values scatter about the glass's. Springs kept the hot anions from pairing. So fast a quench leaves more disorder than a real glass has, and the composition may really crystallise or unmix. VASP then calculated the cells in r²SCAN+rVV10 at one k-point, without spin. A cell counts as relaxed if no force is over 0.15 eV/Å. A learned potential proposes how the ions follow a strain or a field, and directions in which it slides are pinned. That can leave one cell's modulus a fifth too high. The moduli are Voigt's averages, an upper bound. Neighbours are counted within 1.32 times the cation's usual distance to its three nearest anions, and their means are over the cations. The mean bond length averages each kind of bond's median. The formation energy is from the elements' crystals and molecules, whose runs had their own cutoff and k-meshes, with no correction. The electrons' responses are plain r²SCAN's. ε∞ is from our DFT code, by perturbation theory on a 3×3×3 mesh, with the cells as VASP had relaxed them. The ions' part of κ is VASP's, with Born charges from a finite field at one k-point. The spectrum is VASP's, of independent electrons on a 3×3×3 mesh, with the empty bands raised by HSE06's shift. Tauc's line is fitted where α is 30,000 to 200,000 per cm, and no gap is given where it ends well below the cells' lowest transitions. The index is at 633 nm, from our DFT code's ε∞, with that spectrum's dispersion.", "check_against_measurements": {"summary": "Against measurements on dense films and bulk glasses of oxides and oxynitrides, this method's mean error, and its root-mean-square error in a change, were: density 1% low and 5% (45 cases); Young's modulus 18% low and 21% (29 cases); index 1% high and 3% (34 cases); dielectric constant κ 3% low and 37% (76 cases); Tauc gap 13% low and 23% (31 cases, and 1 with no value). Over amorphous materials of all sorts, they were 1% high and 2% for 50 bond lengths, and 1% high and 13% for 53 coordination numbers. No formation energy or thermal conductivity was compared. Those cases had ε∞ from VASP's finite field at one k-point, so the index and κ with our DFT code's ε∞ haven't been compared with measurements.", "properties": {"density": {"bar": "met", "least_change_taken_as_resolved": "12%"}, "Young's modulus": {"bar": "missed, with an error in a change of 21% (23% among films), against a bar of 11% and 64% for predicting no change", "least_change_taken_as_resolved": "26%"}, "refractive index": {"bar": "missed, with an error in a change of 4.1% among films, against a bar of 3.5% and 19% for predicting no change", "least_change_taken_as_resolved": "7%"}, "dielectric constant κ": {"bar": "missed, with an error in a change of 37% (45% among films), against a bar of 15% and 90% for predicting no change", "least_change_taken_as_resolved": "57%"}, "mean bond length": {"bar": "missed, with an error in a change of 2.7% among films, against a bar of 2% and 22% for predicting no change", "least_change_taken_as_resolved": "4%"}, "mean coordination number": {"bar": "missed, with an error in a change of 13% (15% among films), against a bar of 10% and 69% for predicting no change", "least_change_taken_as_resolved": "17%"}}}, "atoms_in_the_cell": {"Ga": 11, "In": 9, "O": 60, "Sn": 9, "Zn": 12}, "density_g_per_cm3": 6.084, "youngs_modulus_gpa": 106.362, "mean_coordination": 5.049, "mean_bond_length_angstrom": 2.029, "formation_energy_ev_per_atom": -1.786, "static_dielectric_constant": 14.455, "refractive_index": 2.082, "bulk_modulus_gpa": 109.39, "shear_modulus_gpa": 39.748, "electronic_dielectric_constant": 4.131, "hse06_gap_between_levels_at_gamma_ev": 2.522, "failures": [], "structure_from_the_learned_potential": {"cubic_cell_side_angstrom": 10.81, "positions_angstrom": {"Ga": [[5.356, 7.045, 9.964], [3.689, 8.741, 7.737], [1.976, 7.3, 6.072], [4.096, 0.46, 3.319], [1.209, 0.062, 6.279], [3.912, 1.315, 6.84], [0.633, 0.102, 0.593], [6.679, 8.924, 7.251], [4.468, 8.638, 4.55], [10.187, 6.317, 0.079], [8.625, 7.087, 8.761]], "In": [[10.747, 3.516, 1.48], [0.093, 4.426, 5.717], [8.153, 4.061, 4.018], [0.771, 2.555, 8.75], [1.038, 9.164, 3.721], [7.772, 9.341, 3.951], [7.372, 1.561, 1.387], [6.654, 0.913, 8.978], [6.477, 6.815, 2.018]], "O": [[6.54, 5.031, 3.149], [7.983, 2.109, 7.889], [8.858, 2.779, 2.454], [5.064, 5.327, 6.47], [4.983, 8.791, 6.433], [5.075, 8.04, 0.888], [8.505, 6.011, 7.096], [3.222, 7.094, 4.733], [2.876, 7.085, 7.638], [6.459, 5.917, 0.173], [10.154, 2.985, 10.267], [0.29, 1.433, 1.889], [10.178, 3.501, 7.509], [0.038, 9.418, 1.712], [8.304, 0.491, 4.952], [2.934, 10.513, 7.557], [6.992, 10.446, 0.305], [2.0, 4.2, 8.822], [4.307, 1.663, 4.934], [9.845, 8.352, 4.235], [6.905, 3.132, 5.408], [6.716, 7.435, 8.537], [4.224, 0.453, 1.451], [4.71, 0.578, 9.698], [0.407, 0.213, 4.521], [8.04, 8.181, 2.208], [4.735, 3.298, 0.793], [1.411, 9.057, 5.882], [5.735, 10.281, 4.06], [2.818, 1.853, 2.922], [0.413, 6.436, 6.111], [9.786, 2.723, 4.942], [4.219, 5.567, 9.51], [9.36, 5.635, 4.553], [9.719, 8.267, 7.784], [7.634, 10.05, 8.3], [1.832, 1.479, 10.329], [2.107, 1.739, 6.177], [2.319, 4.457, 6.037], [1.272, 7.25, 2.726], [1.073, 4.103, 3.758], [1.959, 3.944, 1.009], [3.164, 9.729, 3.757], [9.267, 5.505, 9.539], [4.326, 2.935, 7.703], [7.242, 2.537, 10.398], [9.876, 5.44, 1.641], [9.88, 10.651, 10.359], [5.745, 0.785, 6.886], [6.81, 4.402, 8.602], [10.778, 0.64, 7.581], [9.124, 7.836, 10.492], [5.717, 7.497, 3.853], [4.536, 8.689, 9.353], [6.118, 1.922, 2.992], [2.13, 9.801, 0.114], [1.134, 6.684, 10.61], [3.829, 4.49, 3.633], [8.571, 0.032, 2.392], [7.645, 8.38, 5.787]], "Sn": [[3.48, 4.859, 7.661], [9.435, 7.361, 5.957], [4.998, 9.893, 0.223], [9.834, 1.229, 3.534], [2.669, 3.052, 4.568], [3.082, 2.263, 0.962], [6.396, 1.248, 4.959], [8.662, 3.64, 9.071], [8.866, 9.446, 0.851]], "Zn": [[2.272, 5.741, 3.364], [6.182, 3.237, 7.166], [4.972, 5.824, 4.609], [6.651, 5.88, 7.242], [2.37, 5.245, 10.408], [1.525, 8.158, 0.908], [2.814, 0.029, 9.443], [5.796, 4.198, 10.285], [9.626, 10.068, 8.477], [5.288, 3.667, 2.611], [9.331, 1.735, 6.577], [10.133, 6.71, 3.069]]}}, "structure_relaxed_by_dft": {"cubic_cell_side_angstrom": 10.798, "positions_angstrom": {"Ga": [[5.357, 7.031, 9.958], [3.663, 8.718, 7.723], [1.986, 7.267, 6.046], [4.101, 0.468, 3.313], [1.207, 0.062, 6.276], [3.913, 1.303, 6.846], [0.642, 0.11, 0.594], [6.654, 8.947, 7.25], [4.47, 8.629, 4.538], [10.186, 6.313, 0.076], [8.618, 7.088, 8.753]], "In": [[10.725, 3.516, 1.475], [0.074, 4.423, 5.704], [8.139, 4.058, 4.013], [0.77, 2.544, 8.72], [1.042, 9.155, 3.718], [7.758, 9.314, 3.95], [7.335, 1.556, 1.39], [6.651, 0.922, 8.966], [6.482, 6.803, 2.015]], "O": [[6.519, 5.027, 3.154], [7.967, 2.113, 7.87], [8.831, 2.776, 2.442], [5.061, 5.306, 6.459], [4.962, 8.778, 6.42], [5.084, 8.031, 0.895], [8.496, 6.011, 7.084], [3.24, 7.078, 4.706], [2.875, 7.041, 7.628], [6.47, 5.9, 0.178], [10.152, 2.984, 10.249], [0.294, 1.442, 1.896], [10.162, 3.503, 7.495], [0.039, 9.416, 1.713], [8.3, 0.487, 4.958], [2.917, 10.499, 7.543], [6.976, 10.42, 0.312], [2.007, 4.172, 8.827], [4.3, 1.659, 4.942], [9.837, 8.37, 4.242], [6.892, 3.125, 5.399], [6.708, 7.445, 8.535], [4.23, 0.461, 1.441], [4.707, 0.574, 9.664], [0.414, 0.221, 4.516], [8.066, 8.146, 2.211], [4.735, 3.278, 0.783], [1.425, 9.039, 5.875], [5.734, 10.264, 4.053], [2.811, 1.853, 2.922], [0.409, 6.427, 6.086], [9.763, 2.722, 4.932], [4.219, 5.552, 9.506], [9.323, 5.65, 4.538], [9.735, 8.262, 7.773], [7.638, 10.045, 8.314], [1.822, 1.476, 10.321], [2.095, 1.753, 6.184], [2.314, 4.463, 6.031], [1.261, 7.241, 2.722], [1.055, 4.08, 3.754], [1.957, 3.947, 1.022], [3.157, 9.723, 3.746], [9.263, 5.5, 9.527], [4.332, 2.925, 7.709], [7.238, 2.535, 10.388], [9.855, 5.433, 1.638], [9.871, 10.653, 10.351], [5.746, 0.737, 6.879], [6.816, 4.421, 8.589], [10.771, 0.649, 7.586], [9.127, 7.841, 10.479], [5.748, 7.504, 3.847], [4.518, 8.675, 9.34], [6.093, 1.913, 3.001], [2.156, 9.788, 0.128], [1.15, 6.679, 10.591], [3.813, 4.479, 3.627], [8.551, 0.03, 2.398], [7.64, 8.385, 5.8]], "Sn": [[3.474, 4.848, 7.657], [9.427, 7.362, 5.952], [4.977, 9.88, 0.212], [9.818, 1.229, 3.528], [2.659, 3.047, 4.57], [3.071, 2.263, 0.963], [6.389, 1.236, 4.967], [8.658, 3.639, 9.054], [8.857, 9.445, 0.855]], "Zn": [[2.25, 5.719, 3.343], [6.178, 3.27, 7.152], [4.981, 5.811, 4.595], [6.636, 5.901, 7.23], [2.385, 5.237, 10.408], [1.523, 8.149, 0.915], [2.8, 0.028, 9.428], [5.803, 4.183, 10.271], [9.628, 10.056, 8.476], [5.272, 3.666, 2.604], [9.309, 1.718, 6.561], [10.08, 6.732, 3.05]]}}, "run_times": ["r²SCAN response to a field in our DFT code, 4 runs (99 to 101 atoms): 27 to 32 s each on one H100."]}